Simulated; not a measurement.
{"formula": "La2In3", "space_group": "P4/mbm", "property": "relaxed structure and formation energy", "method": {"name": "r²SCAN", "program": "dft", "known_error": "On alloys and other crystals with few anions or none in our tests, it missed measured formation enthalpies by 0.05 eV per atom and volumes by 1.5% on average. Its competing phases and elements may have used any of our builds. Put on one zero, their energies agreed within 0.13 meV per atom in nine of ten, but about one magnetic run in fifty ended in another state."}, "notes": ["A learned potential took the relaxation's first steps, and DFT finished it. No distortion of lower symmetry was looked for, except any that an order of spins or orbitals brings, so the crystal may be unstable against one.", "The hull is built from a list of measured and predicted phases of these elements, in the same method. Most of those were relaxed by a learned potential and then loosely by DFT, which in a few left the potential's cell as it was.", "The states at the Fermi level are averaged over about 0.1 eV.", "A label such as In1 counts that element's sites, in the structure's order.", "The formation energy is relative to double hcp La and tetragonal In.", "Our list of phases has no other structure of this formula, so none was compared."], "structure": {"cell": {"a": 7.826, "c": 4.951}, "sites": [["La", "4g", 0.1709, 0.6709, 0], ["In", "2b", 0, 0, 0.5], ["In", "4h", 0.3687, 0.8687, 0.5]], "relaxed_in": "r²SCAN", "before_relaxation": {"source": "a calculated one from the Alexandria database", "space_group": "P4/mbm", "cell": {"a": 7.83, "c": 4.959}, "sites": [["La", "4g", 0.1699, 0.6699, 0], ["In", "2b", 0, 0, 0.5], ["In", "4h", 0.3677, 0.8677, 0.5]]}}, "values": {"formation_energy_eV_per_atom": -0.65, "energy_above_hull_meV_per_atom": 32, "cohesive_energy_eV_per_atom": 3.66, "band_gap_eV": 0.0, "states_at_fermi_level_per_eV_per_atom": 0.64, "unenhanced_sommerfeld_coefficient_mJ_per_K2_per_mol_of_atoms": 1.5, "density_g_per_cm3": 6.82, "volume_Å3_per_atom": 30.32, "magnetic_order": "none", "dimensions_of_bonding": 3, "is_polar": false, "nearest_neighbours_Å": {"In–In": 2.91, "La–In": 3.3}, "neighbours": {"La": "10 In (2 at 3.30, 4 at 3.44 and 4 at 3.81 Å) and 5 La (1 at 3.78 and 4 at 4.10 Å)", "In1": "4 In at 3.06 Å and 8 La at 3.81 Å [cuboctahedron]", "In2": "3 In (1 at 2.91 and 2 at 3.06 Å) and 6 La (2 at 3.30 and 4 at 3.44 Å)"}, "lowest_mixture_of_other_formulas": [{"formula": "La3In5", "space_group": "Cmcm", "share_of_atoms": 0.8, "formation_energy_eV_per_atom": -0.686, "structure_is_by_analogy": true}, {"formula": "LaIn", "space_group": "I4/mmm", "share_of_atoms": 0.2, "formation_energy_eV_per_atom": -0.66, "structure_is_from": "our own calculations"}], "energy_above_that_mixture_meV_per_atom": 32}, "notes_on_the_results": {"notes": ["The relaxed crystal is itself among the listed phases, one from Alexandria.", "No lower state came from starting with parallel or opposed spins."]}, "run_times": {"relaxation_and_ground_state": ["The learned potential PET-MAD, first guess at the structure, which DFT may not use (10 atoms): 14 s on 4 vCPUs (AMD EPYC).", "r²SCAN single point, 7 runs (10 atoms): from 9 s (175 k-points, light settings) to 23 s (45 k-points, spin-polarised) on 4 vCPUs, summing to 2.0 min.", "r²SCAN single point, 5 runs (spin-polarised, light settings): from 9 s (10 atoms, 175 k-points) to 16 s (20 atoms, 64 k-points) on 16 vCPUs (AMD EPYC), summing to 63 s.", "r²SCAN relaxation, 2 runs (10 atoms): 10 s (128 k-points, 6 steps) and 12 s (300 k-points, 5 steps) on 16 vCPUs (AMD EPYC).", "r²SCAN single point with band energies (10 atoms, 144 k-points, bands at 93 k-points): 12 s on 16 vCPUs (AMD EPYC).", "Together these used 35 vCPU-minutes."]}}